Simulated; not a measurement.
{"formula": "CaAg2Ge", "space_group": "Cmc2_1", "property": "plasma frequency and Fermi velocity", "method": {"name": "r²SCAN", "program": "The DFT code and BoltzTraP2 26.3.1", "known_error": "In our tests on 28 metals, its plasma frequencies missed the measured ones by 13% in the median and were mostly too high, most of all in the magnets Fe and FeSn, at 1.7 and 2.6 times the measured."}, "notes": ["BoltzTraP2 interpolated the bands from 4246 irreducible k-points. The sums over the Fermi surface are at 300 K, without spin–orbit coupling. The plasma frequency is Drude's, unscreened. All electrons are taken to have one mean free path λ, which isn't calculated. Correlations that make electrons heavier are left out."], "structure": {"cell": {"a": 4.539, "b": 10.232, "c": 7.103}, "sites": [["Ca", "4a", 0, 0.0864, 0], ["Ag", "4a", 0, 0.2101, 0.4745], ["Ag", "4a", 0, 0.3916, 0.1687], ["Ge", "4a", 0, 0.3626, 0.7912]], "relaxed_in": "r²SCAN", "starting_structure": "a calculated one from the Alexandria database"}, "values": {"plasma_frequency_eV": 3.22, "rms_fermi_velocity_1e5_m_per_s": 4.88, "resistivity_times_mean_free_path_1e-16_ohm_m2": 25.1, "lowest_plasma_frequency_eV": 3.08, "highest_plasma_frequency_eV": 3.35, "resistivity_times_mean_free_path_along_best_axis_1e-16_ohm_m2": 23.5, "resistivity_times_mean_free_path_along_worst_axis_1e-16_ohm_m2": 27.2}, "ground_state": {"method": "r²SCAN", "program": "dft", "energy_above_hull_meV_per_atom": 86, "magnetic_order": "none"}, "notes_on_the_results": {"notes": ["The plasma frequency is 3.35 eV along a, 3.22 along c and 3.08 along b, with a root mean square of 3.22. On their own k-mesh, these sums have 0.34 states per eV and atom at the Fermi level.", "The resistivity times λ is 23.5 × 10⁻¹⁶ Ω m² along a, 24.8 along c and 27.2 along b, with a harmonic mean of 25.1."]}, "run_times": {"this_property": ["r²SCAN single point with band energies (8 atoms, 300 k-points, bands at 90 k-points): 57 s on 4 vCPUs (Intel Xeon).", "r²SCAN single point with band energies, 12 runs (8 atoms, 300 k-points): from 28 s (bands at 228 k-points) to 76 s (bands at 1,062 k-points) on 16 vCPUs (Intel Xeon), summing to 8.3 min.", "BoltzTraP2, band interpolation and Boltzmann transport, 4 runs (8 atoms): from 4 s (5 bands, 228 irreducible k-points) to 15 s (6 bands, 1,540 irreducible k-points) on 4 vCPUs (AMD EPYC), summing to 29 s.", "BoltzTraP2, band interpolation and Boltzmann transport (8 atoms, 6 bands, 4,246 irreducible k-points): 61 s on 32 vCPUs (AMD EPYC).", "Together these used 2.9 vCPU-hours."]}}